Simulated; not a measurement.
{"formula": "MoSi2", "space_group": "I4/mmm", "property": "relaxed structure and ground state", "method": {"name": "r²SCAN+rVV10", "program": "dft", "in_general": "The crystal is relaxed with density functional theory in a plane-wave PAW code, using r²SCAN+rVV10, with spin. That is r²SCAN, a meta-GGA functional, with the nonlocal rVV10 term for dispersion forces. DFT starts from a learned potential's guess (PET-MAD or PET-OMat) where that lies near the starting structure, and from the starting structure too where the guess goes far. A few collinear magnetic orders are tried wherever a moment survives, and the relaxation keeps the starting symmetry unless such an order lowers it. All this is at 0 K, for perfectly ordered crystals, without zero-point energy, spin–orbit coupling or a Hubbard U."}, "values": {"volume_Å3_per_atom": 13.3, "density_g_per_cm3": 6.33, "formation_energy_eV_per_atom": -0.497, "cohesive_energy_eV_per_atom": 5.71, "band_gap_eV": 0.0, "magnetic_order": "none"}, "structure": {"cell": {"a": 3.196, "c": 7.81}, "sites": [["Mo", "2a", 0, 0, 0], ["Si", "4e", 0, 0, 0.3352]], "relaxed_in": "r²SCAN+rVV10", "starting_structure": "a measured one from the Crystallography Open Database", "before_relaxation": {"space_group": "I4/mmm", "cell": {"a": 3.2, "c": 7.861}, "sites": [["Mo", "2a", 0, 0, 0], ["Si", "4e", 0, 0, 0.333]]}}, "measured": ["Measured at an unlisted temperature: a = 3.200 Å and c = 7.861 Å (Zeitschrift für Physikalische Chemie (Leipzig) 128, 39, 1927; COD 1010282). Cells that old were often given in kX units, and so may be 0.2% too short. The relaxed volume is 0.9% smaller. In the measured cell, the relaxed fractional coordinates put every atom within 0.02 Å of its measured place."], "notes_on_the_results": {"notes": ["Relaxed MoSi₂: space group I4/mmm, 3 atoms in the primitive cell, 13.30 Å³ per atom, 6.33 g/cm³", "Neighbours: Mo has 10 Si (8 at 2.60 and 2 at 2.62 Å) and 4 Mo at 3.20 Å. Si has 5 Si (1 at 2.57 and 4 at 2.62 Å) and 5 Mo (4 at 2.60 and 1 at 2.62 Å).", "Formation energy: −0.497 eV per atom, from bcc Mo (space group Im-3m) and Si (space group Fd-3m).", "Magnetism: no moments. No lower state came from starting with parallel spins.", "Band gap (r²SCAN+rVV10): none, so it is a metal. Its electrons could fill whole bands, but these overlap the next by at least 1.02 eV. The density of states at the Fermi level, averaged over about 0.1 eV, is 0.07 per eV per atom."]}, "run_times": {"this_calculation": ["r²SCAN+rVV10 single point, 4 runs (3 atoms): from 3 s (864 k-points, light settings) to 7 s (864 k-points, spin-polarised, light settings) on 4 vCPUs, summing to 19 s.", "r²SCAN+rVV10 relaxation (3 atoms, 972 k-points, 6 steps): 10 s on 4 vCPUs (AMD EPYC).", "r²SCAN+rVV10 relaxation (3 atoms, 5,400 k-points, 5 steps): 18 s on 16 vCPUs (AMD EPYC).", "r²SCAN+rVV10 single point with band energies (3 atoms, 1,125 k-points, bands at 460 k-points): 4 s on 4 vCPUs (AMD EPYC).", "Together these used 7.0 vCPU-minutes."]}}